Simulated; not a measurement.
{"formula": "PrSiP3", "space_group": "Pna2_1", "property": "surface energy and band edges", "of": {"face": "(1 0 0)", "termination": "PrP (out of Pr2P3), with P (out of Pr2P3) at 0.30 Å, Si at 0.49 Å, 2 P at 2.03 Å, Si at 2.43 Å, P at 2.60 Å, Pr2P2 (out of Pr2P3) at 2.97 Å, PrP2 (out of Pr2P3) at 3.24 Å and Si at 3.44 Å beneath it as cut"}, "method": {"name": "r²SCAN on a slab", "program": "our DFT code"}, "notes": ["The cut isn't flat, but goes round some atoms.", "The cut breaks 10.9 Pr–P (3.00 to 3.32 Å) and 2.7 Si–P (2.24 to 2.26 Å) bonds per nm², for the two new faces together.", "The slab is bare and stoichiometric. A learned potential (PET-OMat) chose its cut and starting positions, from which r²SCAN relaxed it, with its middle held.", "The remaining notes are on the crystal's structure and ground state.", "Pr is calculated as trivalent, with its 4f electrons held in the core, so their moment and levels are left out. Its PAW file is pslibrary's, regenerated with an added f projector that was set by agreement with VASP."], "caution": "Some of these results are doubtful; see the notes after them.", "values": {"surface_energy_J_per_m2": null, "ionisation_energy_eV": null, "electron_affinity_eV": null}, "structure": {"cell": {"a": 5.904, "b": 25.523, "c": 5.738}, "sites": [["Pr", "4a", 0.025, 0.0984, 0], ["Pr", "4a", 0.026, 0.4098, 0.4993], ["Si", "4a", 0.055, 0.7062, 0.4213], ["Si", "4a", 0.1155, 0.2092, 0.4235], ["P", "4a", 0.0187, 0.1281, 0.5025], ["P", "4a", 0.0227, 0.7118, 0.032], ["P", "4a", 0.029, 0.3754, 0.0022], ["P", "4a", 0.0867, 0.2162, 0.0339], ["P", "4a", 0.1836, 0.9977, 0.2979], ["P", "4a", 0.1853, 0.9978, 0.6957]], "relaxed_in": "r²SCAN", "starting_structure": "a calculated one from the Materials Project", "slab": {"atoms": 80, "thickness_A": 11.8, "surface_cell": {"a": 5.74, "b": 25.52, "gamma": 90.0}}}, "ground_state": {"method": "r²SCAN", "program": "our DFT code", "energy_above_hull_meV_per_atom": 0, "magnetic_order_without_4f_moments": "none"}, "notes_on_the_results": {"notes": ["More than 3.5 Å below the face, neighbouring atoms move 0.5 Å against each other as the slab relaxes, so it may no longer be a piece of this crystal. So its figures are unreliable, and none is given as a value.", "The remaining notes are on the crystal's structure and ground state.", "In r²SCAN, a gap as narrow as this crystal's is often half the real one, or less."], "on_the_method": {"known_error": "None applies, since it gives no value."}}, "run_times": {"this_property": ["The learned potential PET-OMat, first guess at the structure, which DFT may not use (40 atoms): 13 s on 4 vCPUs (AMD EPYC).", "The learned potential PET-OMat, screening and relaxations of candidate slabs, 3 runs (at most 128 atoms): from 1.7 min (1 face) to 7.1 min (12 faces) on 16 vCPUs (AMD EPYC), summing to 12 min.", "Our DFT code, r²SCAN relaxation in a fixed cell, 10 runs (cell with vacuum): from 33 s (40 atoms, 16 k-points, 5 steps) to 2.8 min (120 atoms, 4 k-points, 6 steps) on 16 vCPUs, summing to 16 min.", "Our DFT code, r²SCAN single point, 17 runs: from 11 s (40 atoms, 9 k-points, cell with vacuum) to 9.2 min (120 atoms, 30 k-points, cell with vacuum) on 16 vCPUs, summing to 29 min.", "Our DFT code, r²SCAN single point with band energies, 4 runs: from 46 s (40 atoms, 30 k-points, bands at 1 k-point) to 7.7 min (120 atoms, 10 k-points, bands at 13 k-points, cell with vacuum) on 16 vCPUs, summing to 15 min.", "Our DFT code, HSE06 single point with band energies (40 atoms, 12 k-points, bands at 7 k-points): 16 min on 32 vCPUs (Intel Xeon).", "Our DFT code, HSE06 single point, 3 runs (80 atoms, cell with vacuum): from 47 min (4 k-points) to 1.8 h (3 k-points) on 32 vCPUs (Intel Xeon), summing to 3.7 h.", "Our DFT code, HSE06 single point (40 atoms, 9 k-points, cell with vacuum): 11 min on 16 vCPUs (Intel Xeon).", "Together these used 150 vCPU-hours.", "These runs were for 5 cuts of its faces together."]}}